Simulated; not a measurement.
{"formula": "Ti5Nb2Pt", "space_group": "I4/mmm", "property": "electric field gradients and quadrupole couplings", "method": {"name": "r²SCAN", "program": "dft", "known_error": "These runs use the DFT code's usual PAW data, as the ground state did."}, "notes": ["The gradients are for atoms at rest. Vzz is the tensor's principal value of largest size. A coupling is the size of eQVzz/h, for the isotope's tabulated quadrupole moment Q (Stone, IAEA, INDC(NDS)-0833, 2021). A site's number counts its element's sites in the structure's order.", "Spin–orbit coupling is left out, which can move the gradients at and beside Pt. In our tests it moved some heavy elements' by next to nothing, and Bi's in Bi₂Se₃ by over half.", "We haven't compared a gradient at Pt with measurement, so the known error doesn't cover it.", "The remaining notes are on the crystal's structure and ground state.", "r²SCAN can give a metal moments that are too large, or that the real one lacks, and can choose the wrong order."], "caution": "Some of these results are doubtful; see the notes after them.", "structure": {"cell": {"a": 6.448, "c": 6.399}, "sites": [["Ti", "2a", 0, 0, 0], ["Ti", "8f", 0.25, 0.25, 0.25], ["Nb", "4c", 0, 0.5, 0], ["Pt", "2b", 0, 0, 0.5]], "relaxed_in": "r²SCAN", "starting_structure": "a calculated one from the Alexandria database"}, "values": {"sites": {"Ti1": {"Vzz_1e21_V_per_m2": 3.16, "asymmetry": 0.0, "isotope": "49Ti", "quadrupole_coupling_size_MHz": 18.9, "highest_NQR_line_MHz": 4.05}, "Ti2": {"Vzz_1e21_V_per_m2": 1.96, "asymmetry": 0.65, "isotope": "49Ti", "quadrupole_coupling_size_MHz": 11.7, "highest_NQR_line_MHz": 2.39}, "Nb": {"Vzz_1e21_V_per_m2": 6.4, "asymmetry": 0.06, "isotope": "93Nb", "quadrupole_coupling_size_MHz": 49.5, "highest_NQR_line_MHz": 8.25}, "Pt": {"Vzz_1e21_V_per_m2": 1.92, "asymmetry": 0.0, "Vzz_axis": "along c"}}}, "ground_state": {"method": "r²SCAN", "program": "dft", "energy_above_hull_meV_per_atom": 84, "magnetic_order": "antiferromagnetic"}, "notes_on_the_results": {"notes": ["At Pt, a coarser mesh of k-points changes the gradient by 16%.", "By Löwdin's projections in the DFT code, Pt's d orbitals hold 8.83 electrons, and dxy + dx²−y² − (dxz + dyz)/2 − dz² is +0.01, with z along the axis of Vzz. These counts move charge from anions to cations, so they compare only between sites with like neighbours, and to about 0.03 electron. A positive imbalance makes Vzz more positive, but uneven p orbitals, which aren't counted, often outweigh it.", "The gradient at Pt is what is left of large parts that cancel.", "At Ti1, Ti2 and Nb, a coarser mesh of k-points may change the gradient by up to a quarter, or by 0.04 × 10²¹ V/m² where it is small.", "The gradients are those of the magnetic state, whose order, uneven filling of the orbitals or slight distortion can give a site a gradient or an asymmetry that the structure's symmetry forbids. Where it makes a site's atoms differ, the largest is given. Vzz runs from +1.84 to +1.96 at Ti2. An NQR line leaves out the hyperfine field of that order, which would split it.", "The remaining notes are on the crystal's structure and ground state.", "In its magnetic order, a distortion shifts atoms by up to 0.01 Å, which is averaged out in the structure that is given."]}, "run_times": {"this_property": ["r²SCAN single point with electric field gradients (32 atoms, 192 k-points, spin-polarised): 4.9 min on 16 vCPUs (Intel Xeon).", "r²SCAN single point with electric field gradients on a coarser k-mesh as a check (32 atoms, 100 k-points, spin-polarised): 3.8 min on 4 vCPUs (Intel Xeon).", "r²SCAN single point (32 atoms, 192 k-points, spin-polarised): 2.3 min on 16 vCPUs (Intel Xeon).", "Together these used 2.2 vCPU-hours."]}}